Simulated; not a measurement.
{"formula": "SrCl2", "space_group": "Fm-3m", "property": "the elastic constants, and the bulk, shear and Young's moduli", "method": {"name": "small strains, starting from the crystal as relaxed in r²SCAN", "program": "VASP 6.6.1", "run_in": "r²SCAN", "as_run": ["VASP strained the relaxed crystal, in r²SCAN."], "in_general": "The cell is strained slightly along each independent direction, its atoms are relaxed, and the elastic constants are read from the stresses, in the ground state's own method and magnetic order. The moduli are Hill's means for a dense polycrystal at 0 K. They say how a perfect crystal gives at first, and nothing of when it yields or breaks. Our DFT code, VASP or ABINIT gives the forces and stresses, and our own scripts fit the constants to them. Outside our DFT code they also relax the atoms, and they correct VASP's stress for its cutoff."}, "notes": ["VASP strained the relaxed crystal, in r²SCAN."], "structure": {"cell": {"a": 6.992}, "sites": [["Sr", "4a", 0, 0, 0], ["Cl", "8c", 0.25, 0.25, 0.25]], "relaxed_in": "r²SCAN", "starting_structure": "a measured one from the Crystallography Open Database"}, "values": {"bulk_modulus_in_GPa": 38, "shear_modulus_in_GPa": 15, "Young's_modulus_in_GPa": 39}, "notes_on_the_results": {"notes": ["Elastic constants in GPa (atoms relaxed under strains of about 1%): C₁₁ = 74.0, C₁₂ = 19.5, C₄₄ = 9.6.", "A polycrystal, by Hill's mean: bulk modulus 37.7 GPa, shear modulus 14.8 GPa, Young's modulus 39.2 GPa, Poisson's ratio 0.33."]}, "run_times": {"this_calculation": ["The learned potential PET-OMat, finite-difference Hessian to precondition DFT's relaxation, 2 runs (3 atoms): 7 to 11 s each on 4 vCPUs (AMD EPYC).", "VASP, r²SCAN relaxation in a fixed cell for the elastic constants, 2 runs (3 atoms, 6×6×6 k-mesh, 2 steps): 79 to 87 s each on 4 vCPUs (AMD EPYC).", "Together these used 12 vCPU-minutes."]}}